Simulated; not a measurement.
{"formula": "LaAl8", "space_group": "I4/mmm", "property": "relaxed structure and formation energy", "method": {"name": "r²SCAN", "program": "dft", "known_error": "On alloys and other crystals with few anions or none in our tests, it missed measured formation enthalpies by 0.05 eV per atom and volumes by 1.5% on average. Its competing phases and elements may have used any of our builds. Put on one zero, their energies agreed within 0.13 meV per atom in nine of ten, but about one magnetic run in fifty ended in another state."}, "notes": ["The hull is built from a list of measured and predicted phases of these elements, in the same method. Most of those were relaxed by a learned potential and then loosely by DFT, which in a few left the potential's cell as it was.", "The states at the Fermi level are averaged over about 0.1 eV.", "A label such as Al1 counts that element's sites, in the structure's order.", "The formation energy is relative to double hcp La and fcc Al.", "Our list of phases has no other structure of this formula, so none was compared."], "structure": {"cell": {"a": 8.903, "c": 4.285}, "sites": [["La", "2a", 0, 0, 0], ["Al", "8h", 0.3134, 0.3134, 0], ["Al", "8i", 0.3501, 0, 0]], "relaxed_in": "r²SCAN", "before_relaxation": {"source": "a guess, made by putting other elements into a known structure and scaling its cell", "space_group": "I4/mmm", "cell": {"a": 8.954, "c": 4.142}, "sites": [["La", "2a", 0, 0, 0], ["Al", "8h", 0.3253, 0.3253, 0], ["Al", "8i", 0.3411, 0, 0]]}}, "values": {"formation_energy_eV_per_atom": -0.061, "energy_above_hull_meV_per_atom": 154, "cohesive_energy_eV_per_atom": 3.69, "band_gap_eV": 0.0, "states_at_fermi_level_per_eV_per_atom": 0.45, "unenhanced_sommerfeld_coefficient_mJ_per_K2_per_mol_of_atoms": 1.05, "density_g_per_cm3": 3.47, "volume_Å3_per_atom": 18.87, "magnetic_order": "none", "dimensions_of_bonding": 3, "is_polar": false, "nearest_neighbours_Å": {"Al–Al": 2.67, "La–Al": 3.12}, "neighbours": {"La": "12 Al (4 at 3.12 and 8 at 3.18 Å) [cuboctahedron]", "Al1": "8 Al (2 at 2.67, 2 at 2.81 and 4 at 3.08 Å) and 2 La at 3.18 Å", "Al2": "11 Al at 2.67 to 3.08 Å and 1 La at 3.12 Å [cuboctahedron]"}, "lowest_mixture_of_other_formulas": [{"formula": "La3Al11", "space_group": "Immm", "share_of_atoms": 0.518, "formation_energy_eV_per_atom": -0.414, "structure_is_from": "the Materials Project"}, {"formula": "Al", "share_of_atoms": 0.481}], "energy_above_that_mixture_meV_per_atom": 154}, "notes_on_the_results": {"notes": ["DFT reaches this structure both by itself and after a learned potential has taken the relaxation's first steps. No distortion of lower symmetry was looked for, except any that an order of spins or orbitals brings, so the crystal may be unstable against one.", "No moments survive from a start with parallel spins."]}, "run_times": {"relaxation_and_ground_state": ["The learned potential PET-MAD, first guess at the structure, which DFT may not use (9 atoms): 19 s on 4 vCPUs (AMD EPYC).", "r²SCAN single point, 5 runs (9 atoms): from 7 s (648 k-points) to 9 s (81 k-points, spin-polarised) on 4 vCPUs, summing to 39 s.", "r²SCAN relaxation, 2 runs (9 atoms): 8 s (320 k-points, 6 steps) and 12 s (648 k-points, 5 steps) on 16 vCPUs (Intel Xeon).", "r²SCAN relaxation (9 atoms, 81 k-points, 6 steps): 14 s on 4 vCPUs (Intel Xeon).", "r²SCAN single point with band energies (9 atoms, 320 k-points, bands at 140 k-points): 5 s on 16 vCPUs (AMD EPYC).", "Together these used 11 vCPU-minutes."]}}